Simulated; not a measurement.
{"formula": "Rb3Sc2UTe6", "space_group": "C2/m", "property": "Bader charges", "method": {"name": "r²SCAN+rVV10, with Bader's analysis of the density", "program": "our DFT code", "known_error": "In our tests on over 100 crystals, our DFT code's and VASP's mean charges of an element differed by 0.01 e in the median, and by about 0.3 e at most, in perchlorates, where our DFT code's match a calculation with all the electrons."}, "notes": ["A Bader charge is not an oxidation state: in a salt it's usually smaller, and in an alloy it also counts how the atoms share the space.", "Our own script averages the atoms' charges, and gives any maximum of the density on a bond between two like atoms of a non-metal or metalloid to those atoms.", "The values leave out spin–orbit coupling.", "The remaining notes are on the crystal's structure and ground state.", "A partly filled 5f shell has several states in r²SCAN, and a calculation can end in one that is up to 0.1 eV per atom above the lowest, with another gap and another ranking of the magnetic orders.", "The ground state's moments on uranium are the spins alone, without the orbital moments that spin–orbit coupling brings. The real moments on uranium, and their order, may be quite different, or they may vanish.", "The ground state's two gaps alone don't show whether spin–orbit coupling has inverted the bands.", "With spin–orbit coupling a gap in r²SCAN+rVV10 is usually too narrow, unless the bands are inverted, so it needn't be nearer the real one than the gap without.", "r²SCAN+rVV10 can choose the wrong magnetic order, or give one to a crystal that really has none."], "caution": "The crystal's structure or ground state is in some doubt; see the notes after the results.", "values": {"mean_charges_e": {"Rb": 0.77, "Sc": 1.72, "U": 1.72, "Te": -1.25}, "mean_basin_volumes_Å3": {"Rb": 29.5, "Sc": 12.3, "U": 24.3, "Te": 48.0}}, "structure": {"cell": {"a": 7.642, "b": 13.233, "c": 8.793, "beta": 106.9}, "sites": [["Rb", "2a", 0, 0, 0], ["Rb", "4g", 0, 0.3392, 0], ["Sc", "4h", 0, 0.1674, 0.5], ["U", "2d", 0, 0.5, 0.5], ["Te", "4i", 0.2135, 0, 0.6948], ["Te", "8j", 0.2416, 0.3243, 0.6973]], "relaxed_in": "r²SCAN+rVV10", "starting_structure": "a calculated one from the Alexandria database"}, "ground_state": {"method": "r²SCAN+rVV10", "program": "our DFT code", "energy_above_hull_meV_per_atom": 10, "magnetic_order": "ferromagnetic", "kind_of_order_is_decided_in_this_method": false}, "notes_on_the_results": {"notes": ["The remaining notes are on the crystal's structure and ground state.", "The magnetic order is undecided, since the lowest states are too close to rank with confidence. The spins lie 7.6 Å or more apart and hardly couple, so they would be paramagnetic at all but the lowest temperatures.", "The gap depends on the order: in r²SCAN+rVV10 and on the same k-points, another state, with opposed spins and no net moment, has a gap that is 0.09 eV wider.", "In r²SCAN+rVV10, a gap as narrow as this crystal's is often half the real one, or less."]}, "run_times": {"this_property": ["Our DFT code, r²SCAN+rVV10 single point with Bader charges (12 atoms, 128 k-points, spin-polarised): 2.1 min on 16 vCPUs (Intel Xeon)."]}}